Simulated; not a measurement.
{"formula": "K2UNp2Se6", "space_group": "C2/m", "property": "Mössbauer parameters", "of": {"nucleus": "237Np"}, "method": {"name": "r²SCAN+rVV10", "program": "dft", "known_error": "In our tests its isomer shifts missed 6 measured ones by 6 mm/s on average, of a range of 92."}, "notes": ["The parameters are for atoms at rest. They are calculated with harder PAW data than usual. Velocities are for the γ ray of 59.54 keV. The coupling is eQVzz, for the ground level's tabulated quadrupole moment Q of +3886 mb (Stone, IAEA, INDC(NDS)-0833, 2021).", "The isomer shift is against NpAl₂, from the density at the nucleus by a straight line that is fitted to the measured shifts of 6 sites. So few sites, of which only one is in a metal, make the known error itself unsure. The one of Np(VI) was missed by 16 mm/s when it was left out of the fit. We haven't compared this nucleus's calculated couplings with measured ones.", "Spin–orbit coupling is left out, which can move the gradients at and beside U and Np. In our tests it moved some heavy elements' by next to nothing, and Bi's in Bi₂Se₃ by over half.", "The gradients are those of the magnetic state, whose order, uneven filling of the orbitals or slight distortion can give a site a gradient or an asymmetry that the structure's symmetry forbids.", "The remaining notes are on the crystal's structure and ground state.", "A partly filled 5f shell has several states in r²SCAN, and a calculation can end in one that is up to 0.1 eV per atom above the lowest, with another gap and another ranking of the magnetic orders.", "The ground state's moments on uranium and neptunium are the spins alone, without the orbital moments that spin–orbit coupling brings. The real moments on uranium and neptunium, and their order, may be quite different, or they may vanish.", "r²SCAN puts the filled 5f levels of uranium and neptunium too high and the empty ones too low, so the real gap may be much wider than r²SCAN's.", "r²SCAN+rVV10 can choose the wrong magnetic order, or give one to a crystal that really has none."], "caution": "The crystal's structure or ground state is in some doubt; see the notes after the results.", "values": {"sites": {"Np": {"isomer_shift_mm_per_s": 21, "quadrupole_coupling_mm_per_s": null}}}, "structure": {"cell": {"a": 7.375, "b": 12.7, "c": 7.994, "beta": 107.93}, "sites": [["K", "4g", 0, 0.1688, 0], ["U", "2c", 0, 0, 0.5], ["Np", "4h", 0, 0.3337, 0.5], ["Se", "4i", 0.2547, 0, 0.2943], ["Se", "8j", 0.2328, 0.163, 0.7064]], "relaxed_in": "r²SCAN+rVV10", "starting_structure": "a calculated one from the Alexandria database"}, "ground_state": {"method": "r²SCAN+rVV10", "program": "dft", "energy_above_hull_meV_per_atom": 11, "magnetic_order": "antiferromagnetic"}, "notes_on_the_results": {"notes": ["At Np the calculation gives a quadrupole coupling eQVzz of +26.98 mm/s, from Vzz = +13.8 at 54° to its shortest bond (to Se) and η = 0.07, with Vzz in 10²¹ V/m².", "No quadrupole coupling is given as a value, since the f shell may be partly filled, and this calculation can't be relied on for which of its orbitals are filled.", "No hyperfine field is given, since at Np it usually comes mostly from the 5f electrons' orbital moment, which needs spin–orbit coupling.", "The remaining notes are on the crystal's structure and ground state.", "In its magnetic order, a distortion strains the crystal by up to 0.4%, which is averaged out in the structure that is given.", "The ground state's band edges weren't searched for again with spin–orbit coupling, so its gap with that may be too wide."]}, "run_times": {"this_property": ["r²SCAN+rVV10 single point with electric field gradients, with its SCF unconverged (22 atoms, 75 k-points, spin-polarised, 800 eV cutoff): 16 min on 32 vCPUs (Intel Xeon).", "r²SCAN+rVV10 single point with electric field gradients (22 atoms, 75 k-points, spin-polarised, 800 eV cutoff): 31 min on 32 vCPUs (AMD EPYC).", "Together these used 25 vCPU-hours."]}}